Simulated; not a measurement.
{"formula": "Ba6N3H2I", "space_group": "P-3m1", "property": "Bader charges", "method": {"name": "r²SCAN+rVV10, with Bader's analysis of the density", "program": "our DFT code", "known_error": "In our tests on over 100 crystals, our DFT code's and VASP's mean charges of an element differed by 0.01 e in the median, and by about 0.3 e at most, in perchlorates, where our DFT code's match a calculation with all the electrons."}, "notes": ["A Bader charge is not an oxidation state: in a salt it's usually smaller, and in an alloy it also counts how the atoms share the space.", "Our own script averages the atoms' charges, and gives any maximum of the density on a bond between two like atoms of a non-metal or metalloid to those atoms.", "The values leave out spin–orbit coupling.", "The remaining notes are on the crystal's structure and ground state.", "The gap in r²SCAN+rVV10 is typically 20 to 30% too narrow, by our tests."], "values": {"mean_charges_e": {"Ba": 1.31, "N": -1.84, "H": -0.77, "I": -0.78}, "mean_basin_volumes_Å3": {"Ba": 28.6, "N": 21.0, "H": 16.9, "I": 44.3}}, "structure": {"cell": {"a": 4.056, "c": 21.941}, "sites": [["Ba", "2c", 0, 0, 0.2401], ["Ba", "2d", "1/3", "2/3", 0.0675], ["Ba", "2d", "1/3", "2/3", 0.6252], ["N", "1a", 0, 0, 0], ["N", "2d", "1/3", "2/3", 0.3079], ["H", "2d", "1/3", "2/3", 0.8461], ["I", "1b", 0, 0, 0.5]], "relaxed_in": "r²SCAN+rVV10", "starting_structure": "a calculated one, made by putting other elements into a structure from the Materials Project or the Crystallography Open Database and relaxing it with the learned potential PET-OMat"}, "ground_state": {"method": "r²SCAN+rVV10", "program": "our DFT code", "energy_above_hull_meV_per_atom": 19, "magnetic_order": "none"}, "run_times": {"this_property": ["Our DFT code, r²SCAN+rVV10 single point with Bader charges (12 atoms, 162 k-points): 40 s on 4 vCPUs (Intel Xeon)."]}}